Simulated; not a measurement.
{"property": "XPS core-level shifts at a defect", "host": "Hf₀.₅Zr₀.₅O₂ in hafnia's polar orthorhombic form, with Hf and Zr in alternate (001) planes", "formula": "HfZrO4", "space_group": "Pc", "defect": "N on a site of O", "symbol": "N_O(+3)", "charge": 3, "series": ["Core-level shifts of N in Hf₀.₅Zr₀.₅O₂ in hafnia's polar orthorhombic form, with Hf and Zr in alternate (001) planes", "Core-level shifts of the host's atoms around a guest on a site of O in Hf₀.₅Zr₀.₅O₂ in hafnia's polar orthorhombic form, with Hf and Zr in alternate (001) planes"], "method": "Every value is calculated by DFT, and not measured, in the plane-wave PAW program VASP 6.6.1. The cell has 144 sites, on a lattice from r²SCAN in our DFT code, with one mean-value k-point, a cutoff of 410 eV and the PAW files Hf_sv_GW, N, O and Zr_sv. The start is the lowest state of this charge in an earlier search of many sites, shapes and spins, in r²SCAN and HSE06. Its relaxation is in the meta-GGA r²SCAN, as a closed shell. That state's bonds, charges and core levels are used to choose at most three atoms, within 5.5 Å of the defect. On that structure, r²SCAN, the screened hybrid HSE06 and the GGA PBEsol give each one's binding energy as the difference of two total energies (ΔSCF), without and with a whole core hole. Its electron leaves the cell, the valence electrons relax, and the atoms and the other core electrons are held. The hole has no spin, and there is no spin–orbit coupling. Such an energy holds a constant of the PAW file, so only its shift is given, from a reference in the same supercell. Our own code aligns each cell with the perfect one by its far atoms' core levels, and takes out the potential of a charged defect's images, as Kumagai and Oba's point charges (Phys. Rev. B 89, 195205) in the crystal's calculated static permittivity. Bader charges are from critic2, with the smooth valence density summed in the whole density's basins, so they can differ from all-electron ones. The warm-ups start from neutral atoms' density, which in a charged cell draws a harmless warning from VASP's mixer (BRMIX).", "definitions": "A positive shift is to a higher binding energy. It's that between two peaks of one sample, with one Fermi level, in the limit of few defects. A defect that moves the Fermi level also moves all the peaks together, which isn't counted. A charged defect's own potential is counted, with no screening by free carriers or by a nearby defect of the other sign. The initial-state part is from the Kohn–Sham core level in the ground state, and the screening part is the rest, which is negative where the electrons screen the hole better than at the reference. The final state is the one that an SCF with a closed shell reached, and there are no satellites, widths or intensities. Few atoms lie beside a dilute defect, so a shift doesn't show that its peak could be seen. A small v is a vacancy.", "lab_check": "This method missed its lab check, whose mark was a mean miss of 25%. On 36 shifts of a host's atom with one or two known bonds changed, r²SCAN's mean miss was 0.63 eV, or 56% of the measured shifts' mean size (59% in HSE06 and 52% in PBEsol). Of the 34 that were measured at 0.3 eV or more, it gave 33 the right sign and 1 almost no shift, but it gave the smaller shift of Si–H in silicon the wrong sign. All are lines of O, C, Si, Ge or As, so no metal's line was checked, and none was measured at a lone defect in a bulk crystal. They are of the same bond at a surface, at an interface or in a film, where its strain, screening and charge differ. Our shift was too large in 13 of the 14 where our defect was charged (mostly O–H), and too small in 15 of the 22 where it was neutral. On 6 shifts between two forms of a guest, mostly in heavily doped or implanted samples, r²SCAN's mean miss was 2.55 eV (89%), with every sign right. Most of that miss is from two shifts in SiO₂ between forms of opposite charge, which it made about 2.5 times too large.", "known_error": "In our tests in r²SCAN, a cell about twice as large moved 35 shifts at 16 charged defects by a mean 0.02 eV (1.5% of their mean size) and at most 0.08, and 12 shifts at 6 neutral ones by a mean 0.04 eV (6%) and at most 0.15, at a deep defect in silicon. A cutoff of 600 eV with harder PAW files for the light elements moved 20 shifts by a mean 0.01 eV (0.7%). Like atoms' core levels in the perfect cells differ by up to 0.04 eV, and mostly by under 0.01, so a shift of under 0.1 eV means little. Searching 61 defects again, with three times the random moves, found a lower state at 7 of their 183 stable charges (4%).", "notes": ["In our tests on a few gas molecules, this PAW file for Hf, with its frozen core, made Hf 4f shifts from the HfO₂ molecule's line about 0.3 eV (19%) larger than all-electron ΔSCF's in PySCF."], "lines": [{"line": "N 1s", "atom": "N1", "which": "the defect's own N", "neighbours_in_r²SCAN": "2 O at 1.45 to 1.46 Å, 1 Zr at 2.18 Å and 2 Hf at 2.19 to 2.78 Å", "Bader_charge_in_r²SCAN_e": -0.25, "against": "the line of N_O(-1) in the same crystal", "shift_eV": {"r²SCAN": 6.29, "HSE06": 6.4, "PBEsol": 5.99}, "agreement_between_methods": "The three methods agree on the sign. They span 0.41 eV, or 7% of their mean size.", "parts_in_r²SCAN_eV": {"initial_state": 5.61, "screening": 0.68}, "alignment_and_images_included_in_r²SCAN_eV": 0.55, "reference_sites_in_r²SCAN": [{"neighbours": "2 Hf at 2.09 to 2.18 Å, 2 Zr at 2.10 to 2.17 Å and 4 O at 2.57 to 2.69 Å", "Bader_charge_e": -1.66}]}, {"line": "Hf 4f", "atom": "Hf5", "which": "the Hf whose bonds the defect changes most, or one of several such, which is on or near a site of its own, 2.2 Å from the nearest part of the defect", "neighbours_in_r²SCAN": "6 O at 2.05 to 2.13 Å and 1 N at 2.19 Å", "Bader_charge_in_r²SCAN_e": 2.59, "against": "the line of Hf in the perfect crystal", "shift_eV": {"r²SCAN": 0.23, "HSE06": 0.26, "PBEsol": 0.21}, "agreement_between_methods": "The three methods agree on the sign. They span 0.05 eV, or 21% of their mean size.", "parts_in_r²SCAN_eV": {"initial_state": 0.28, "screening": -0.05}, "alignment_and_images_included_in_r²SCAN_eV": 0.42, "reference_sites_in_r²SCAN": [{"neighbours": "7 O at 2.04 to 2.25 Å", "Bader_charge_e": 2.66}]}, {"line": "O 1s", "atom": "O2", "which": "the O whose bonds the defect changes most, or one of several such, which is on or near a site of its own, 1.4 Å from the nearest part of the defect", "neighbours_in_r²SCAN": "1 N at 1.45 Å, 2 Hf at 2.13 to 2.22 Å and 1 Zr at 2.58 Å", "Bader_charge_in_r²SCAN_e": -0.88, "against": "the line of O on the same kind of site in the perfect crystal", "shift_eV": {"r²SCAN": 2.92, "HSE06": 2.99, "PBEsol": 2.85}, "shift_from_the_mean_line_of_all_its_sites_eV": {"r²SCAN": 2.7, "HSE06": 2.75, "PBEsol": 2.62}, "agreement_between_methods": "The three methods agree on the sign. They span 0.14 eV, or 5% of their mean size.", "parts_in_r²SCAN_eV": {"initial_state": 2.77, "screening": 0.15}, "alignment_and_images_included_in_r²SCAN_eV": 0.42, "reference_sites_in_r²SCAN": [{"share": 0.25, "neighbours": "2 Hf at 2.12 to 2.24 Å and 2 Zr at 2.15 to 2.26 Å", "Bader_charge_e": -1.34, "shift_from_the_mean_eV": 0.21}, {"share": 0.25, "neighbours": "2 Hf at 2.13 to 2.25 Å and 2 Zr at 2.13 to 2.26 Å", "Bader_charge_e": -1.34, "shift_from_the_mean_eV": 0.23}, {"is_this_atom's": true, "share": 0.25, "neighbours": "2 Hf at 2.04 to 2.13 Å and 1 Zr at 2.17 Å", "Bader_charge_e": -1.32, "shift_from_the_mean_eV": -0.22}, {"share": 0.25, "neighbours": "2 Zr at 2.04 to 2.16 Å and 1 Hf at 2.13 Å", "Bader_charge_e": -1.32, "shift_from_the_mean_eV": -0.22}]}], "structure_in_r²SCAN": {"shape": "One N lies between the sites, with 2 O at 1.45 to 1.46 Å, 1 Zr at 2.18 Å and 2 Hf at 2.19 to 2.78 Å. A 3-fold site of O is empty, 1.42 Å from the N. The empty site of O is of kind 4 of 4, which has 2 Zr at 2.04 to 2.16 Å and 1 Hf at 2.13 Å in the perfect crystal.", "largest_force_eV_per_Å": 0.03, "triplet_above_the_closed_shell_at_this_structure_and_k_point_eV": 3.53, "nearest_and_most_shifted_atoms": {"columns": "atom, x, y and z (Å from the defect's middle), Bader charge (e), and initial-state shift (eV; Hf 4f, N 1s, O 1s and Zr 3d) from its own site in the perfect crystal, or for one of the defect's own atoms from its reference", "rows": ["N1 -0.543 0.260 -0.374 -0.25 +5.61", "O2 -0.838 0.445 -1.782 -0.88 +2.77", "O3 -1.863 0.310 0.247 -0.92 +2.77", "Zr4 -0.300 1.702 1.236 +2.60 +0.39", "Hf5 0.026 -1.490 -1.569 +2.59 +0.28", "O6 1.278 -2.415 -0.156 -1.35 +0.82", "Zr7 2.489 -1.310 1.183 +2.65 +0.39", "O8 1.659 -0.133 2.729 -1.34 +0.65", "O9 3.070 0.423 0.340 -1.32 +0.46", "O10 -1.343 -2.290 -0.184 -1.33 +0.49", "O11 -1.426 2.847 -0.166 -1.33 +0.46", "O12 1.676 -0.265 -2.124 -1.32 +0.44", "Hf13 -2.742 1.549 -1.486 +2.65 +0.57", "O14 1.272 2.432 -0.136 -1.33 +0.40", "O15 -0.891 0.448 2.847 -1.32 +0.50", "O16 1.105 -2.601 2.391 -1.34 +0.44", "Zr17 -2.974 -1.365 1.121 +2.68 +0.58", "O18 -1.534 -2.232 -2.736 -1.34 +0.65", "O19 -1.569 2.870 2.405 -1.32 +0.67", "O20 3.739 -2.279 2.416 -1.31 +0.65"]}, "references": {"N_O(-1)": "One N lies on a 4-fold site of O, with 2 Hf at 2.09 to 2.18 Å, 2 Zr at 2.10 to 2.17 Å and 4 O at 2.57 to 2.69 Å. The site of O that holds N is of kind 1 of 4, which has 2 Hf at 2.12 to 2.24 Å and 2 Zr at 2.15 to 2.26 Å in the perfect crystal."}, "primitive_cell_Å": ["0.0000 5.0511 0.0000", "-0.0077 0.0000 5.0781", "5.2654 0.0000 -0.0080"], "supercell_matrix": [[-2, 1, -1], [1, -2, -1], [-1, -2, 1]], "nearest_image_Å": 12.5}, "run_times": ["r²SCAN relaxation in VASP, with core levels and a triplet's single point, 2 runs (144 atoms): 947 to 1,362 s each on 16 vCPUs (AMD EPYC).", "r²SCAN relaxation of the perfect cell in VASP, with core levels (144 atoms): 748 s on 16 vCPUs (AMD EPYC).", "r²SCAN single point in VASP, and its Bader charges in critic2, 3 runs (144 atoms): 209 to 322 s each on 16 vCPUs (AMD EPYC).", "r²SCAN single points without a core hole and with each, in VASP, from a semilocal warm-up, 4 runs (144 atoms): 438 to 1,071 s each on 16 vCPUs (AMD EPYC).", "HSE06 single point without a core hole, in VASP, from a semilocal warm-up, 3 runs (144 atoms): 1,276 to 1,847 s each on 16 vCPUs (AMD EPYC).", "HSE06 single point with a core hole, in VASP, from a semilocal warm-up, 9 runs (144 atoms): 953 to 1,905 s each on 16 vCPUs (AMD EPYC, Intel Xeon).", "PBEsol single points without a core hole and with each, in VASP, from a semilocal warm-up, 4 runs (144 atoms): 208 to 459 s each on 16 vCPUs (AMD EPYC, Intel Xeon).", "PBEsol single point without a core hole, in VASP, from a semilocal warm-up (144 atoms): 122 s on 16 vCPUs (AMD EPYC)."]}